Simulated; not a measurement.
{"formula": "Ta7S12", "space_group": "C2/m", "property": "Bader charges", "method": {"name": "r²SCAN+rVV10, with Bader's analysis of the density", "program": "our DFT code", "known_error": "In our tests on over 100 crystals, our DFT code's and VASP's mean charges of an element differed by 0.01 e in the median, and by about 0.3 e at most, in perchlorates, where our DFT code's match a calculation with all the electrons."}, "notes": ["Sites are numbered by element in the order of the structure's list, and are given only where an element's atoms differ by 0.05 e or more.", "A Bader charge is not an oxidation state: in a salt it's usually smaller, and in an alloy it also counts how the atoms share the space.", "Our own script averages the atoms' charges, and gives any maximum of the density on a bond between two like atoms of a non-metal or metalloid to those atoms.", "Electrons between the atoms, as in an electride, count as an atom's unless the density has a maximum there.", "The values leave out spin–orbit coupling.", "The remaining notes are on the crystal's structure and ground state.", "The magnetic orders were compared without spin–orbit coupling, which is strong on Ta, and can change which is lowest.", "r²SCAN+rVV10 can give a metal moments that are too large, or that the real one lacks, and can choose the wrong order."], "caution": "The crystal's structure or ground state is in some doubt; see the notes after the results.", "structure": {"cell": {"a": 5.731, "b": 9.923, "c": 12.541, "beta": 98.79}, "sites": [["Ta", "2a", 0, 0, 0], ["Ta", "4i", 0.0849, 0, 0.254], ["Ta", "8j", 0.0842, 0.3333, 0.252], ["S", "4i", 0.2085, 0, 0.6225], ["S", "4i", 0.2928, 0, 0.8767], ["S", "8j", 0.2082, 0.167, 0.1233], ["S", "8j", 0.2063, 0.3326, 0.6226]], "relaxed_in": "r²SCAN+rVV10", "starting_structure": "a calculated one from the Materials Project"}, "values": {"mean_charges_e": {"Ta": 1.71, "S": -1.0}, "charges_of_unlike_sites_e": {"Ta1": 1.89, "Ta2": 1.69, "Ta3": 1.68, "S1": -0.9, "S2": -1.1, "S3": -1.1, "S4": -0.9}, "mean_basin_volumes_Å3": {"Ta": 13.0, "S": 21.8}}, "ground_state": {"method": "r²SCAN+rVV10", "program": "our DFT code", "energy_above_hull_meV_per_atom": 17, "magnetic_order": "antiferromagnetic", "kind_of_order_is_decided_in_this_method": false}, "notes_on_the_results": {"notes": ["The remaining notes are on the crystal's structure and ground state.", "The magnetic order is undecided, since the lowest states are too close to rank with confidence."]}, "run_times": {"this_property": ["Our DFT code, r²SCAN+rVV10 single point with Bader charges (38 atoms, 160 k-points, spin-polarised): 3.0 min on 16 vCPUs (AMD EPYC)."]}}